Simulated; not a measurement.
{"formula": "Sr2LaMoO6", "space_group": "P2_1/c", "property": "Bader charges", "method": {"name": "r²SCAN+U (U = 2.7 eV on Mo), with Bader's analysis of the density", "program": "our DFT code", "known_error": "In our tests on over 100 crystals, our DFT code's and VASP's mean charges of an element differed by 0.01 e in the median, and by about 0.3 e at most, in perchlorates, where our DFT code's match a calculation with all the electrons."}, "notes": ["Sites are numbered by element in the order of the structure's list, and are given only where an element's atoms differ by 0.05 e or more.", "A Bader charge is not an oxidation state: in a salt it's usually smaller, and in an alloy it also counts how the atoms share the space.", "Our own script averages the atoms' charges, and gives any maximum of the density on a bond between two like atoms of a non-metal or metalloid to those atoms.", "The remaining notes are on the crystal's structure and ground state.", "The gap in r²SCAN+U may be too narrow, but a U on Mo or W can also open a gap in a crystal that is really a metal.", "r²SCAN+U can choose the wrong magnetic order, or give one to a crystal that really has none.", "A U can give moments to a compound with one d electron that really has none, as it does the metal SrVO₃, and VO₂, whose ions really pair."], "values": {"mean_charges_e": {"Sr": 1.62, "La": 2.09, "Mo": 2.67, "O": -1.33}, "charges_of_unlike_sites_e": {"O1": -1.3, "O2": -1.34, "O3": -1.35}, "mean_basin_volumes_Å3": {"Sr": 16.9, "La": 18.1, "Mo": 9.4, "O": 14.6}}, "structure": {"cell": {"a": 5.903, "b": 6.074, "c": 10.156, "beta": 125.03}, "sites": [["Sr", "4e", 0.2688, 0.0461, 0.749], ["La", "2a", 0, 0, 0], ["Mo", "2d", 0.5, 0, 0.5], ["O", "4e", 0.1809, 0.0362, 0.2827], ["O", "4e", 0.281, 0.6928, 0.0503], ["O", "4e", 0.3756, 0.2311, 0.0623]], "relaxed_in": "r²SCAN+U (U = 2.7 eV on Mo)", "starting_structure": "a calculated one from the Alexandria database"}, "ground_state": {"method": "r²SCAN+U", "program": "our DFT code", "energy_above_hull_meV_per_atom": 47, "magnetic_order": "antiferromagnetic"}, "run_times": {"this_property": ["Our DFT code, r²SCAN+U single point with Bader charges (40 atoms, 75 k-points, spin-polarised): 1.7 min on 16 vCPUs (AMD EPYC)."]}}